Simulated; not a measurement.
{"title": "Neutral ligand's displacement, on α-cristobalite SiO₂(101) with 4.9 single silanols per nm²: a surface O displaces CO from Mo(CO)₆", "sort": "neutral ligand's displacement", "process": "Steps of this sort occur in a precursor's half-cycle of atomic layer deposition. These molecules and this surface are one of many combinations that were calculated for comparison, and need not be a working process.", "equation": "Mo(CO)₆ → Mo(CO)₅* + CO", "notation": "A star marks what is bound to the surface. CO is carbonyl.", "surface": "α-cristobalite SiO₂(101) with 4.9 single silanols per nm²", "molecules": ["Mo(CO)₆, hexacarbonylmolybdenum", "CO, carbon monoxide"], "series": [{"series": "on several surfaces: a surface X displaces CO from Mo(CO)₆", "what_changes": "the surface", "here": "α-cristobalite SiO₂(101) with 4.9 single silanols per nm²"}, {"series": "on α-cristobalite SiO₂(101) with 4.9 single silanols per nm²: a surface O displaces CO from M(CO)₆", "what_changes": "the central atom M", "here": "Mo"}], "method": {"slab": "The slab was cut from the bulk crystal, with two sheets of tetrahedra. Its lowest layers are held at the bulk's places, and their cut bonds are capped with H. Its top was annealed with the learned potential PET-MAD-S 1.6, and r²SCAN+rVV10 then chose among several forms. The cell has r²SCAN+rVV10's own lattice constants. For this record DFT relaxed all but the 40 held atoms of the slab's 112 (Si₃₂H₁₆O₆₄), in a periodic cell of 12.86 by 12.86 Å at 99° (1.63 nm²) that is 27.5 Å high.", "dft": "Plane-wave PAW DFT in our DFT code, with a cutoff of 540 eV (around which the plane waves fade out), the Γ point alone, Gaussian smearing of 0.01 eV and a dipole correction. Each gas is one molecule in a box, at the same cutoff. Structures were converged on r²SCAN+rVV10's own forces, to 0.03 eV/Å unless a doubt says otherwise, by our optimiser, in which a learned potential only chooses the next point. Each energy is then a single point with a search for lower electronic states, magnetic ones included. The values in HSE06-D3(BJ), rev-vdW-DF2, RPBE and ωB97M-V are such single points on r²SCAN+rVV10's structures, and not those methods' own minima or saddles. RPBE has no dispersion term, so can put a state that dispersion binds, as it does a large adsorbed molecule, far too high.", "search": "Paths were searched with the potential PET-MAD (PET-MAD-S 1.6, learned from r²SCAN without spin), with D3(BJ) added. From 12 choices of reacting atoms it relaxed 224 poses with the bonds half made, tried to climb from 32 of them to saddles, and drove the bonds from 20 other starts, and found 34 paths, repeats included. The choices were of these sorts: at an OH bonded to one Si; at an O atom bonded to two Si. A second learned potential made 167 further searches for saddles and relaxed 200 poses of the adsorbed gas. The path that is given began as the second potential's proposal. 7 of the lowest paths were then tried in DFT. The record gives one that runs downhill from the gas if there is one, and otherwise the lowest, preferring those without side reactions. Each saddle has a negative curvature in DFT, and was followed down on both sides. A lower path, or another reaction altogether, may exist. Any barrier between the gas and the path's start wasn't searched for in DFT.", "zero_point_terms": "They are harmonic, from the vibrations of 16 atoms at and around the reacting bonds, with all the others held. Each is for r²SCAN+rVV10's own states, and needn't suit a method whose value is between others.", "warnings": "The optimiser's points go through the program's interface for dynamics, which can warn of a trajectory's energy whenever the search jumps to an unrelated structure. A real change of electronic state at a given structure shows against its single point, and is then listed as a doubt."}, "known_errors": ["This sort of step hasn't been checked against measurements. Where 17 of our saddles' energies from the gas were set against experiments, mostly for small molecules on silicon and metals, r²SCAN+rVV10 was off by 0.38 eV on average (70% of their mean size), and too low in 16. On the same structures the error was 0.30 eV (55%) in rev-vdW-DF2, 0.28 eV (51%) in RPBE.", "In 97 random steps of this kind, searched with one potential, a second search with twice the tries found a path more than 0.1 eV lower, or one with no barrier, in 16, where barriers averaged 0.9 eV. Three slower ones hadn't ended, and neither search can find a mechanism that wasn't among its routes.", "On our structures, mostly of non-metals, VASP's single points repeated 133 of r²SCAN+rVV10's barriers to 0.008 eV on average (1% of their mean size), and 159 reaction energies to 0.012 eV (1%). A finer k-mesh moved such values by under 0.01 eV on average (under 1%), and by 0.17 eV at most.", "Energies are electronic ones, extrapolated to no smearing, with no zero-point, thermal or entropy terms and no spin–orbit coupling. They hold for this slab and coverage, and the slab's size wasn't varied for this case."], "reacting_bonds": {"site_and_mechanism": "at an OH bonded to one Si", "bonds_to_form": ["Mo113–O98"], "bonds_to_break": ["Mo113–C114"]}, "outcome": "One saddle was found on the path.", "values": [{"quantity": "barrier", "definition": "The energy of the saddle less that of the adsorbed complex. The path itself starts 0.04 eV above the latter, and no barrier between those two was calculated.", "eV": {"r²SCAN+rVV10": 1.32, "HSE06-D3(BJ)": 1.34, "rev-vdW-DF2": 1.33, "RPBE": 1.49, "ωB97M-V": 1.32}, "agreement": "The slab's 4 methods with dispersion span 0.02 eV, or 2% of r²SCAN+rVV10's value.", "zero_point_term_to_add_eV": {"r²SCAN+rVV10": -0.03}}, {"quantity": "saddle's energy from the gas", "definition": "The energy of the saddle less that of the reactants apart. It's negative where the saddle lies below the gas's level.", "eV": {"r²SCAN+rVV10": 0.76, "HSE06-D3(BJ)": 0.73, "rev-vdW-DF2": 0.9, "RPBE": 1.8, "ωB97M-V": 0.75}, "agreement": "The slab's 4 methods with dispersion agree on the sign, and span 0.17 eV, or 22% of r²SCAN+rVV10's value. RPBE, without dispersion, has the same sign as r²SCAN+rVV10.", "zero_point_term_to_add_eV": {"r²SCAN+rVV10": -0.01}}, {"quantity": "reverse barrier", "definition": "The energy of the saddle less that of the path's end.", "eV": {"r²SCAN+rVV10": 0.51, "HSE06-D3(BJ)": 0.59, "rev-vdW-DF2": 0.51, "RPBE": 0.5, "ωB97M-V": 0.64}, "agreement": "The slab's 4 methods with dispersion span 0.13 eV, or 25% of r²SCAN+rVV10's value.", "zero_point_term_to_add_eV": {"r²SCAN+rVV10": 0.01}}, {"quantity": "largest rise", "definition": "Each method's own largest rise from one state to a later one, between the reactants and the products, among the states that it calculated. In r²SCAN+rVV10 it's from the adsorbed complex to the saddle.", "eV": {"r²SCAN+rVV10": 1.32, "HSE06-D3(BJ)": 1.34, "rev-vdW-DF2": 1.33, "RPBE": 1.8, "ωB97M-V": 1.32}, "agreement": "The slab's 4 methods with dispersion span 0.02 eV, or 2% of r²SCAN+rVV10's value.", "zero_point_term_to_add_eV": {"r²SCAN+rVV10": -0.03}}, {"quantity": "adsorption energy", "definition": "The energy of the adsorbed complex less that of the reactants apart. It's negative where the gas binds, before it reacts. Only places near the reacting sites were searched.", "eV": {"r²SCAN+rVV10": -0.55, "HSE06-D3(BJ)": -0.61, "rev-vdW-DF2": -0.43, "RPBE": 0.31, "ωB97M-V": -0.57}, "agreement": "The slab's 4 methods with dispersion agree on the sign, and span 0.18 eV, or 33% of r²SCAN+rVV10's value. RPBE, without dispersion, has the opposite sign to r²SCAN+rVV10.", "zero_point_term_to_add_eV": {"r²SCAN+rVV10": 0.01}}, {"quantity": "reaction energy", "definition": "The energy of the products apart less that of the reactants apart. It's negative where the step releases energy. The surface after was relaxed from this path's end, and may not be in its lowest form.", "eV": {"r²SCAN+rVV10": 0.44, "HSE06-D3(BJ)": 0.34, "rev-vdW-DF2": 0.55, "RPBE": 1.17, "ωB97M-V": 0.31}, "agreement": "The slab's 4 methods with dispersion agree on the sign, and span 0.24 eV, or 55% of r²SCAN+rVV10's value. RPBE, without dispersion, has the same sign as r²SCAN+rVV10.", "zero_point_term_to_add_eV": {"r²SCAN+rVV10": -0.04}}, {"quantity": "reaction energy before anything leaves", "definition": "The energy of the path's end less that of the reactants apart.", "eV": {"r²SCAN+rVV10": 0.25, "HSE06-D3(BJ)": 0.14, "rev-vdW-DF2": 0.4, "RPBE": 1.3, "ωB97M-V": 0.11}, "agreement": "The slab's 4 methods with dispersion agree on the sign, and span 0.29 eV, or 116% of r²SCAN+rVV10's value. RPBE, without dispersion, has the same sign as r²SCAN+rVV10.", "zero_point_term_to_add_eV": {"r²SCAN+rVV10": -0.02}}, {"quantity": "desorption energy of what leaves", "definition": "The energy of the products apart less that of the path's end. It includes the surface's relaxation afterwards, and no barrier to it was searched for.", "eV": {"r²SCAN+rVV10": 0.19, "HSE06-D3(BJ)": 0.2, "rev-vdW-DF2": 0.15, "RPBE": -0.12, "ωB97M-V": 0.2}, "agreement": "The slab's 4 methods with dispersion agree on the sign, and span 0.05 eV, or 26% of r²SCAN+rVV10's value. RPBE, without dispersion, has the opposite sign to r²SCAN+rVV10.", "zero_point_term_to_add_eV": {"r²SCAN+rVV10": -0.02}}], "rate_constants": {"about": "log₁₀ of rates in s⁻¹ over one saddle at one site, by harmonic transition-state theory. Each takes its method's energies, and r²SCAN+rVV10's quantum vibrations of the atoms that the zero-point terms cover, with those under 50 cm⁻¹ raised to that. The spread is that of the methods with dispersion. It isn't the whole error, since tunnelling, other paths, anharmonic motion and the other atoms' entropy are left out. None is given where a barrier is too low for the theory, or from a molecule that the method binds by under 3kT. They haven't been checked against measurements, and aren't rates of growth or etching.", "tables": [{"of": "From the gas over the saddle. It's for a free site and an ideal gas at 1 Torr, and holds while adsorbed molecules mostly desorb again. None is given where they would mostly fill the site.", "rates": [{"celsius": 100, "log10_per_second": {"r²SCAN+rVV10": -10.1, "HSE06-D3(BJ)": -9.6, "rev-vdW-DF2": -12.0, "RPBE": -24.1, "ωB97M-V": -9.9}, "spread_in_decades": 2.4}, {"celsius": 200, "log10_per_second": {"r²SCAN+rVV10": -7.7, "HSE06-D3(BJ)": -7.4, "rev-vdW-DF2": -9.2, "RPBE": -18.8, "ωB97M-V": -7.6}, "spread_in_decades": 1.8}, {"celsius": 300, "log10_per_second": {"r²SCAN+rVV10": -6.2, "HSE06-D3(BJ)": -5.9, "rev-vdW-DF2": -7.4, "RPBE": -15.3, "ωB97M-V": -6.1}, "spread_in_decades": 1.5}, {"celsius": 400, "log10_per_second": {"r²SCAN+rVV10": -5.1, "HSE06-D3(BJ)": -4.8, "rev-vdW-DF2": -6.1, "RPBE": -12.8, "ωB97M-V": -5.0}, "spread_in_decades": 1.3}]}, {"of": "From the adsorbed complex over the saddle. The molecule can desorb instead, so this doesn't rank gases by how readily they react.", "rates": [{"celsius": 100, "log10_per_second": {"r²SCAN+rVV10": -4.8, "HSE06-D3(BJ)": -5.1, "rev-vdW-DF2": -5.0, "RPBE": null, "ωB97M-V": -4.9}, "spread_in_decades": 0.3}, {"celsius": 200, "log10_per_second": {"r²SCAN+rVV10": -1.1, "HSE06-D3(BJ)": -1.3, "rev-vdW-DF2": -1.3, "RPBE": null, "ωB97M-V": -1.1}, "spread_in_decades": 0.2}, {"celsius": 300, "log10_per_second": {"r²SCAN+rVV10": 1.3, "HSE06-D3(BJ)": 1.1, "rev-vdW-DF2": 1.2, "RPBE": null, "ωB97M-V": 1.3}, "spread_in_decades": 0.2}, {"celsius": 400, "log10_per_second": {"r²SCAN+rVV10": 3.0, "HSE06-D3(BJ)": 2.9, "rev-vdW-DF2": 2.9, "RPBE": null, "ωB97M-V": 3.0}, "spread_in_decades": 0.1}]}, {"of": "Backwards from the path's end over the saddle. The molecule can desorb instead, so this doesn't rank gases by how readily they react.", "rates": [{"celsius": 100, "log10_per_second": {"r²SCAN+rVV10": 4.5, "HSE06-D3(BJ)": 3.4, "rev-vdW-DF2": 4.6, "RPBE": null, "ωB97M-V": 2.8}, "spread_in_decades": 1.8}, {"celsius": 200, "log10_per_second": {"r²SCAN+rVV10": 5.9, "HSE06-D3(BJ)": 5.1, "rev-vdW-DF2": 6.0, "RPBE": null, "ωB97M-V": 4.6}, "spread_in_decades": 1.4}, {"celsius": 300, "log10_per_second": {"r²SCAN+rVV10": 6.9, "HSE06-D3(BJ)": 6.2, "rev-vdW-DF2": null, "RPBE": null, "ωB97M-V": 5.8}}, {"celsius": 400, "log10_per_second": {"r²SCAN+rVV10": 7.6, "HSE06-D3(BJ)": 7.0, "rev-vdW-DF2": null, "RPBE": null, "ωB97M-V": 6.6}}]}]}, "notes": ["A separate search over sites and conformers found no product of this equation alone that lies more than 0.05 eV below this path's."], "states": {"about": "All of these are r²SCAN+rVV10's, unless a key names another method. An atom's number is its place in the cell, and a bonded neighbour is any atom within about 1.3 times the sum of the covalent radii, which at a saddle can be a mere contact. Energies count from the surface before the step, with any arriving gas far away. An imaginary wavenumber is from DFT's curvature along a direction that the optimiser's model gave, so its size is a lower limit. Stiff vibrations are the harmonic ones above 1300 cm⁻¹, of the atoms around the reacting bonds alone. A slab's gap and edges are those of the whole thin slab at its k-points, surface states and underside included, so they aren't the material's own. Where a molecule has no bound empty level, its LUMO is a state of its box. The dipole is the whole cell's, and is positive where its positive end is on top.", "in_order": [{"state": "the surface before the step", "is": "a minimum", "stiff_vibrations_per_cm": [3731], "bonded_neighbours_Å": {"O98": "H102 0.97, Si74 1.63"}, "bader_charges_e": {"O98": -1.46}, "gap_eV": {"r²SCAN+rVV10": 6.72, "HSE06-D3(BJ)": 7.77}, "band_edges_from_the_vacuum_eV": {"r²SCAN+rVV10": {"highest_filled": -8.31, "lowest_empty": -1.59}, "HSE06-D3(BJ)": {"highest_filled": -9.17, "lowest_empty": -1.4}}, "dipole_e_Å": -0.08}, {"state": "the arriving gas", "is": "a molecule of MoC₆O₆", "lengths_Å": {"Mo113–C114": 2.05}, "stiff_vibrations_per_cm": [2042, 2042, 2043, 2068, 2069, 2165], "bonded_neighbours_Å": {"Mo113": "C122 2.05, C114 2.05, C120 2.05, C118 2.05, C116 2.05, C124 2.05", "C114": "O115 1.14, Mo113 2.05"}, "bader_charges_e": {"Mo113": 1.45, "C114": 0.93}, "homo_lumo_gap_eV": {"r²SCAN+rVV10": 3.91, "HSE06-D3(BJ)": 4.64}}, {"state": "the adsorbed complex", "is": "a minimum off the path, the lowest that was found with the gas whole, which may lie at another site", "energy_eV": -0.55, "lengths_Å": {"Mo113–C114": 2.05, "O117–H112": 2.51, "O125–Si83": 3.42}, "stiff_vibrations_per_cm": [2025, 2033, 2046, 2062, 2064, 2162, 3760], "bonded_neighbours_Å": {"Si83": "O87 1.62, O77 1.62, O59 1.62, O107 1.63", "H112": "O108 0.96", "Mo113": "C116 2.05, C114 2.05, C120 2.05, C118 2.06, C122 2.06, C124 2.06", "C114": "O115 1.14, Mo113 2.05", "O117": "C116 1.14", "O125": "C124 1.14"}, "bader_charges_e": {"Si83": 3.35, "H112": 0.63, "Mo113": 1.45, "C114": 0.93, "O117": -1.19, "O125": -1.18, "sum over the atoms from the gas": -0.02}, "gap_eV": {"r²SCAN+rVV10": 3.83, "HSE06-D3(BJ)": 4.56}, "dipole_e_Å": -0.11}, {"state": "the path's start", "is": "a minimum", "energy_eV": -0.51, "lengths_Å": {"Mo113–O98": 4.2, "Mo113–C114": 2.06}}, {"state": "the saddle", "is": "a saddle", "energy_eV": 0.76, "lengths_Å": {"Mo113–O98": 2.72, "Mo113–C114": 2.83}, "angles_deg": {"C114–Mo113–O98": 65}, "imaginary_wavenumber_per_cm": 110, "stiff_vibrations_per_cm": [1968, 1996, 2001, 2040, 2110, 2147, 3630], "bonded_neighbours_Å": {"O98": "H102 0.97, Si74 1.64", "Mo113": "C124 1.93, C120 2.02, C122 2.05, C116 2.05, C118 2.05", "C114": "O115 1.13"}, "bader_charges_e": {"O98": -1.46, "Mo113": 1.46, "C114": 1.13}, "gap_eV": {"r²SCAN+rVV10": 2.59, "HSE06-D3(BJ)": 3.3}, "dipole_e_Å": -0.28}, {"state": "the path's end", "is": "a minimum", "energy_eV": 0.25, "lengths_Å": {"Mo113–O98": 2.33, "Mo113–C114": 4.92}, "stiff_vibrations_per_cm": [1952, 1988, 1999, 2037, 2123, 2178, 3578], "bonded_neighbours_Å": {"O98": "H102 0.97, Si74 1.65, Mo113 2.33", "Mo113": "C124 1.96, C120 2.01, C122 2.05, C116 2.05, C118 2.07, O98 2.33", "C114": "O115 1.13"}, "bader_charges_e": {"O98": -1.46, "Mo113": 1.47, "C114": 1.23}, "gap_eV": {"r²SCAN+rVV10": 2.81, "HSE06-D3(BJ)": 3.54}, "dipole_e_Å": -0.42}, {"state": "the surface after the step", "is": "a minimum", "lengths_Å": {"Mo113–O98": 2.33}, "stiff_vibrations_per_cm": [1958, 1984, 2002, 2037, 2123, 3563], "bonded_neighbours_Å": {"O98": "H102 0.98, Si74 1.65, Mo113 2.33", "Mo113": "C124 1.96, C120 2.01, C122 2.04, C116 2.05, C118 2.07, O98 2.33"}, "bader_charges_e": {"O98": -1.46, "Mo113": 1.46}, "gap_eV": {"r²SCAN+rVV10": 2.82, "HSE06-D3(BJ)": 3.55}, "band_edges_from_the_vacuum_eV": {"r²SCAN+rVV10": {"highest_filled": -6.1, "lowest_empty": -3.28}, "HSE06-D3(BJ)": {"highest_filled": -6.46, "lowest_empty": -2.91}}, "dipole_e_Å": -0.41}, {"state": "the leaving gas", "is": "a molecule of CO", "stiff_vibrations_per_cm": [2196], "bonded_neighbours_Å": {"C114": "O115 1.13"}, "bader_charges_e": {"C114": 1.21}, "homo_lumo_gap_eV": {"r²SCAN+rVV10": 7.82, "HSE06-D3(BJ)": 9.19}}]}, "structures": {"about": "Positions in Å of the reacting groups and the atoms that hold them, with the vacuum along +z. The slab is periodic in its plane, so two bonded atoms may be printed a cell apart. The minima and saddles are r²SCAN+rVV10's.", "the path's start": "Si74 1.22 10.69 12.38; O98 1.53 11.31 13.86; H102 2.47 11.31 14.11; Mo113 -0.25 9.23 17.03; C114 1.30 8.71 15.78; O115 2.21 8.44 15.15; C116 1.02 10.56 17.94; O117 1.72 11.32 18.42; C118 0.34 7.74 18.32; O119 0.67 6.92 19.04; C120 -0.87 10.76 15.81; O121 -1.23 11.65 15.19; C122 -1.55 7.95 16.11; O123 -2.32 7.25 15.62; C124 -1.74 9.73 18.35; O125 -2.57 10.01 19.09", "the saddle": "Si74 1.23 10.64 12.40; O98 1.54 11.15 13.93; H102 2.49 11.27 14.12; Mo113 0.39 10.42 16.28; C114 2.19 8.53 15.20; O115 2.57 7.50 15.47; C116 1.43 12.14 16.68; O117 1.96 13.15 16.85; C118 1.50 9.39 17.67; O119 1.98 8.89 18.57; C120 -1.04 11.62 15.49; O121 -1.94 12.32 15.34; C122 -0.79 8.84 15.73; O123 -1.54 8.03 15.42; C124 -0.72 10.65 17.84; O125 -1.40 10.80 18.77", "the path's end": "Si74 1.25 10.63 12.35; O98 1.56 11.23 13.86; H102 2.50 11.47 14.02; Mo113 0.61 10.77 15.92; C114 2.43 6.23 15.41; O115 2.76 5.18 15.19; C116 1.42 12.52 16.62; O117 1.80 13.51 17.05; C118 2.34 9.75 16.42; O119 3.29 9.22 16.77; C120 -1.08 11.83 15.63; O121 -2.06 12.44 15.59; C122 -0.40 9.11 15.30; O123 -1.07 8.21 15.05; C124 -0.07 10.39 17.72; O125 -0.46 10.17 18.78"}, "run_times": ["search for the step's paths with the learned potential PET-MAD and D3(BJ) (125 atoms): 3,416 s on 16 vCPUs (Intel Xeon).", "first guesses at the step's saddles with the learned potential PET-MAD and D3(BJ) (125 atoms): 484 s on 16 vCPUs (AMD EPYC).", "searches for saddles and their ends with a learned potential, and not DFT, 3 runs (125 atoms): 36 to 248 s each on one shared H100.", "turning groups about their bonds, with no energies: 2 s on 4 vCPUs (AMD EPYC).", "relaxations with a learned potential, and not DFT, 2 runs (123 to 125 atoms): 30 to 64 s each on one shared H100.", "checks of the proposed structures with the learned potential PET-MAD and D3(BJ), 2 runs (125 atoms): 55 to 278 s each on 8 vCPUs (AMD EPYC).", "r²SCAN+rVV10 relaxation in our DFT code, with the learned potential PET-MAD choosing the steps, 10 runs (112 to 125 atoms): 40 to 220 s each on 16 vCPUs (AMD EPYC).", "r²SCAN+rVV10 single point in our DFT code, with a search for lower electronic states, 13 runs (112 to 125 atoms): 43 to 144 s each on 16 vCPUs (AMD EPYC).", "r²SCAN+rVV10 relaxation of a molecule in our DFT code, with the learned potential PET-MAD choosing the steps, 2 runs (2 to 13 atoms): 23 to 100 s each on 8 vCPUs (AMD EPYC).", "r²SCAN+rVV10 single point of a molecule in our DFT code, with a search for lower electronic states, 2 runs (2 to 13 atoms): 32 to 61 s each on 8 vCPUs (AMD EPYC).", "r²SCAN+rVV10 search for saddles and their ends in our DFT code, with the learned potential PET-MAD choosing the steps (125 atoms): 1,945 s on 16 vCPUs (AMD EPYC).", "search for the lowest product with the learned potential PET-MAD and D3(BJ) (125 atoms): 715 s on 16 vCPUs (AMD EPYC).", "rev-vdW-DF2 single point of a molecule in our DFT code, with a search for lower electronic states, 2 runs (2 to 13 atoms): 19 to 41 s each on 8 vCPUs (AMD EPYC).", "RPBE single point of a molecule in our DFT code, with a search for lower electronic states, 2 runs (2 to 13 atoms): 10 to 23 s each on 8 vCPUs (AMD EPYC).", "HSE06-D3(BJ) single point of a molecule in our DFT code, with a search for lower electronic states (13 atoms): 11 s on one H200.", "ωB97M-V single point of a molecule in our DFT code, with a search for lower electronic states (13 atoms): 20 s on one H200.", "HSE06-D3(BJ) single point of a molecule in our DFT code, with a search for lower electronic states (2 atoms): 18 s on 8 vCPUs (AMD EPYC).", "ωB97M-V single point of a molecule in our DFT code, with a search for lower electronic states (2 atoms): 43 s on 8 vCPUs (AMD EPYC).", "rev-vdW-DF2 single point in our DFT code, with a search for lower electronic states (112 atoms): 34 s on 16 vCPUs (AMD EPYC).", "RPBE single point in our DFT code, with a search for lower electronic states (112 atoms): 29 s on 16 vCPUs (AMD EPYC).", "HSE06-D3(BJ) single point in our DFT code, with a search for lower electronic states (112 atoms): 18 s on one H200.", "ωB97M-V single point in our DFT code, with a search for lower electronic states (112 atoms): 29 s on one H200.", "rev-vdW-DF2 single points on 4 structures in our DFT code, with a search for lower electronic states (125 atoms): 309 s on 16 vCPUs (AMD EPYC).", "RPBE single points on 4 structures in our DFT code, with a search for lower electronic states (125 atoms): 349 s on 16 vCPUs (Intel Xeon).", "HSE06-D3(BJ) single points on 4 structures in our DFT code, with a search for lower electronic states (125 atoms): 50 s on one H100.", "ωB97M-V single points on 4 structures in our DFT code, with a search for lower electronic states (125 atoms): 140 s on one H200.", "r²SCAN+rVV10 force constants by finite differences in our DFT code, 5 runs (112 to 125 atoms): 118 to 1,723 s each on 16 vCPUs (AMD EPYC).", "r²SCAN+rVV10 force constants by finite differences in our DFT code, 2 runs (2 to 13 atoms): 44 to 613 s each on 8 vCPUs (AMD EPYC)."]}